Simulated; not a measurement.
{"material": "amorphous Sn₄₀In₃₃Ge₂₇ oxide", "family": "amorphous oxide semiconductors", "design": {"base": "Sn", "second": "In", "second_percent": 33, "third": "Ge", "third_percent": 27, "fourth": null, "fourth_percent": 0}, "nominal_atomic_percent": {"Ge": 9.52, "In": 11.64, "O": 64.73, "Sn": 14.11}, "method": "One cell of this glass, which learned potentials quenched from the melt and DFT then relaxed. One cell's values scatter about the glass's. Springs kept the hot anions from pairing. So fast a quench leaves more disorder than a real glass has, and the composition may really crystallise or unmix. VASP then calculated the cells in r²SCAN+rVV10 at one k-point, without spin. A cell counts as relaxed if no force is over 0.15 eV/Å. A learned potential proposes how the ions follow a strain or a field, and directions in which it slides are pinned. That can leave one cell's modulus a fifth too high. The moduli are Voigt's averages, an upper bound. Neighbours are counted within 1.32 times the cation's usual distance to its three nearest anions, and their means are over the cations. The mean bond length averages each kind of bond's median. The formation energy is from the elements' crystals and molecules, whose runs had their own cutoff and k-meshes, with no correction. The electrons' responses are plain r²SCAN's. The spectrum is of independent electrons on a finer mesh, with the empty bands raised by HSE06's shift. Tauc's line is fitted where α is 30,000 to 200,000 per cm, and no gap is given where it ends well below the cells' lowest transitions. The index is at 633 nm, from ε∞ in a finite field, with that spectrum's dispersion.", "check_against_measurements": {"summary": "Against measurements on dense films and bulk glasses of oxides and oxynitrides, this method's mean error, and its root-mean-square error in a change, were: density 1% low and 5% (45 cases); Young's modulus 18% low and 21% (29 cases); index 1% high and 3% (34 cases); dielectric constant κ 3% low and 37% (76 cases); Tauc gap 13% low and 23% (31 cases, and 1 with no value). Over amorphous materials of all sorts, they were 1% high and 2% for 50 bond lengths, and 1% high and 13% for 53 coordination numbers. No formation energy or thermal conductivity was compared.", "properties": {"density": {"bar": "met", "least_change_taken_as_resolved": "12%"}, "Young's modulus": {"bar": "missed, with an error in a change of 21% (23% among films), against a bar of 11% and 64% for predicting no change", "least_change_taken_as_resolved": "26%"}, "refractive index": {"bar": "missed, with an error in a change of 4.1% among films, against a bar of 3.5% and 19% for predicting no change", "least_change_taken_as_resolved": "7%"}, "dielectric constant κ": {"bar": "missed, with an error in a change of 37% (45% among films), against a bar of 15% and 90% for predicting no change", "least_change_taken_as_resolved": "57%"}, "mean bond length": {"bar": "missed, with an error in a change of 2.7% among films, against a bar of 2% and 22% for predicting no change", "least_change_taken_as_resolved": "4%"}, "mean coordination number": {"bar": "missed, with an error in a change of 13% (15% among films), against a bar of 10% and 69% for predicting no change", "least_change_taken_as_resolved": "17%"}}}, "atoms_in_the_cell": {"Ge": 10, "In": 10, "O": 63, "Sn": 14}, "density_g_per_cm3": 6.024, "youngs_modulus_gpa": 105.411, "mean_coordination": 5.412, "mean_bond_length_angstrom": 2.032, "formation_energy_ev_per_atom": -1.758, "bulk_modulus_gpa": 97.815, "shear_modulus_gpa": 39.917, "failures": [], "structure_from_the_learned_potential": {"cubic_cell_side_angstrom": 10.8, "positions_angstrom": {"Ge": [[7.824, 0.94, 7.193], [8.914, 5.516, 0.048], [2.09, 7.078, 8.773], [3.185, 5.552, 5.471], [4.521, 8.707, 4.716], [5.898, 5.452, 0.238], [3.355, 0.835, 4.936], [5.573, 1.733, 2.972], [4.593, 8.846, 9.748], [1.276, 8.03, 4.941]], "In": [[7.901, 5.984, 3.235], [8.798, 3.241, 4.553], [1.124, 1.768, 2.161], [5.466, 6.8, 7.695], [4.106, 2.139, 0.129], [0.292, 5.572, 2.823], [7.515, 8.399, 9.596], [5.854, 3.949, 6.01], [10.192, 8.801, 7.918], [7.225, 2.828, 9.718]], "O": [[3.06, 7.417, 5.078], [7.492, 5.366, 1.157], [0.282, 2.406, 0.153], [4.378, 5.237, 6.725], [9.747, 7.262, 2.431], [3.282, 2.116, 8.934], [9.391, 4.551, 3.165], [7.028, 4.384, 4.438], [4.217, 8.569, 2.917], [8.518, 7.022, 5.127], [5.794, 8.761, 8.452], [5.975, 9.877, 4.195], [9.029, 7.274, 10.564], [4.104, 4.998, 4.084], [2.15, 6.299, 2.196], [5.706, 7.829, 5.716], [8.599, 4.47, 9.516], [10.373, 6.517, 7.749], [6.891, 7.767, 3.118], [10.45, 5.045, 0.733], [6.353, 10.799, 7.098], [0.957, 8.806, 0.679], [0.604, 6.41, 4.891], [5.714, 1.256, 9.861], [3.373, 8.906, 0.309], [7.302, 1.906, 3.204], [10.101, 1.575, 3.572], [6.3, 2.512, 7.461], [6.34, 6.504, 9.732], [9.345, 9.692, 9.891], [8.608, 1.604, 8.66], [10.352, 0.073, 1.318], [3.701, 10.265, 9.037], [9.568, 4.441, 6.215], [0.917, 3.706, 8.343], [2.862, 3.884, 0.341], [4.859, 1.752, 4.583], [2.087, 6.411, 7.164], [5.928, 8.882, 0.176], [8.891, 10.036, 4.144], [0.55, 1.566, 6.228], [1.338, 8.684, 8.795], [8.337, 1.716, 0.54], [2.107, 0.905, 3.799], [3.332, 1.42, 6.613], [3.816, 7.333, 9.032], [5.324, 0.392, 1.884], [8.225, 7.963, 7.662], [5.588, 3.87, 10.395], [1.567, 3.776, 2.678], [3.528, 9.94, 5.43], [4.647, 2.932, 2.076], [1.324, 8.868, 3.425], [8.505, 1.619, 5.733], [9.101, 10.382, 6.967], [2.009, 4.235, 5.664], [0.713, 0.488, 9.023], [6.875, 5.341, 7.267], [2.49, 0.787, 0.762], [0.43, 9.197, 5.968], [7.99, 9.763, 1.599], [4.731, 5.933, 1.404], [1.463, 6.085, 9.995]], "Sn": [[4.869, 1.04, 8.055], [3.389, 4.624, 2.225], [6.023, 9.314, 2.12], [1.056, 4.17, 10.367], [9.783, 8.733, 1.101], [10.168, 0.273, 5.339], [2.461, 8.199, 1.945], [8.667, 0.732, 2.333], [0.59, 5.069, 6.741], [8.599, 6.104, 6.926], [7.499, 8.704, 4.885], [1.966, 10.172, 10.225], [1.672, 1.896, 7.778], [9.82, 0.945, 10.208]]}}, "structure_relaxed_by_dft": {"cubic_cell_side_angstrom": 10.78, "positions_angstrom": {"Ge": [[7.786, 0.952, 7.173], [8.894, 5.513, 0.032], [2.084, 7.059, 8.739], [3.151, 5.556, 5.505], [4.492, 8.715, 4.731], [5.873, 5.448, 0.234], [3.394, 0.887, 4.938], [5.597, 1.781, 2.984], [4.579, 8.826, 9.726], [1.258, 8.01, 4.923]], "In": [[7.868, 5.973, 3.239], [8.765, 3.224, 4.525], [1.129, 1.774, 2.153], [5.473, 6.779, 7.685], [4.115, 2.121, 0.153], [0.278, 5.556, 2.815], [7.496, 8.425, 9.594], [5.799, 3.907, 5.974], [10.157, 8.771, 7.905], [7.216, 2.834, 9.667]], "O": [[3.043, 7.442, 5.085], [7.476, 5.355, 1.148], [0.267, 2.397, 0.148], [4.365, 5.22, 6.74], [9.719, 7.245, 2.442], [3.272, 2.104, 8.949], [9.358, 4.538, 3.151], [6.987, 4.364, 4.412], [4.19, 8.583, 2.922], [8.482, 6.989, 5.143], [5.786, 8.755, 8.434], [5.962, 9.875, 4.207], [9.013, 7.274, 10.543], [4.063, 5.016, 4.097], [2.134, 6.303, 2.199], [5.679, 7.818, 5.721], [8.597, 4.487, 9.451], [10.358, 6.49, 7.73], [6.871, 7.761, 3.122], [10.427, 5.033, 0.727], [6.323, 10.767, 7.048], [0.946, 8.773, 0.657], [0.612, 6.372, 4.872], [5.723, 1.229, 9.844], [3.355, 8.884, 0.299], [7.335, 1.911, 3.202], [10.118, 1.544, 3.563], [6.327, 2.483, 7.451], [6.339, 6.503, 9.712], [9.33, 9.682, 9.859], [8.608, 1.606, 8.635], [10.348, 0.057, 1.306], [3.68, 10.237, 8.992], [9.533, 4.403, 6.198], [0.883, 3.676, 8.325], [2.843, 3.859, 0.368], [4.914, 1.827, 4.617], [2.075, 6.373, 7.129], [5.903, 8.875, 0.193], [8.864, 10.002, 4.135], [0.657, 1.47, 6.16], [1.328, 8.666, 8.759], [8.322, 1.711, 0.541], [2.262, 0.946, 3.691], [3.368, 1.497, 6.607], [3.809, 7.31, 9.003], [5.336, 0.432, 1.898], [8.192, 7.922, 7.666], [5.576, 3.859, 10.362], [1.553, 3.776, 2.7], [3.529, 9.974, 5.462], [4.675, 2.976, 2.08], [1.295, 8.876, 3.414], [8.534, 1.62, 5.734], [9.056, 10.345, 6.954], [2.011, 4.182, 5.687], [0.705, 0.491, 8.987], [6.844, 5.285, 7.239], [2.48, 0.779, 0.747], [0.399, 9.153, 5.961], [7.974, 9.739, 1.6], [4.7, 5.943, 1.397], [1.456, 6.057, 9.957]], "Sn": [[4.858, 1.012, 8.048], [3.371, 4.63, 2.24], [6.0, 9.314, 2.134], [1.052, 4.153, 10.345], [9.764, 8.707, 1.112], [10.139, 0.247, 5.337], [2.446, 8.199, 1.941], [8.672, 0.718, 2.326], [0.567, 5.03, 6.716], [8.57, 6.058, 6.946], [7.475, 8.683, 4.906], [1.953, 10.153, 10.191], [1.682, 1.896, 7.759], [9.797, 0.941, 10.18]]}}, "run_times": ["melt and quench on the learned potential PET-MAD-S 1.6 (with VASP's single points, to correct its pressure), 6 runs (97 to 102 atoms): 2,485 to 4,567 s each on 16 vCPUs (AMD EPYC, Intel Xeon).", "r²SCAN+rVV10 relaxation in VASP, 6 runs (97 to 102 atoms): 420 to 5,155 s each on 16 vCPUs (AMD EPYC, Intel Xeon).", "r²SCAN response to a field in VASP, 4 runs (99 to 102 atoms): 1,383 to 2,061 s each on 16 vCPUs (AMD EPYC, Intel Xeon).", "r²SCAN+rVV10 force constants in VASP, 4 runs (99 to 102 atoms): 1,300 to 1,784 s each on 16 vCPUs (AMD EPYC, Intel Xeon).", "r²SCAN+rVV10 elastic constants in VASP, 6 runs (97 to 102 atoms): 1,238 to 3,409 s each on 16 vCPUs (AMD EPYC, Intel Xeon).", "HSE06 levels in VASP, 4 runs (99 to 102 atoms): 250 to 340 s each on 16 vCPUs (AMD EPYC, Intel Xeon).", "r²SCAN optical spectrum in VASP, 4 runs (99 to 102 atoms): 1,601 to 2,397 s each on 16 vCPUs (AMD EPYC, Intel Xeon)."]}